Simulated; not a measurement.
{"formula": "Ca2YAl", "space_group": "P4mm", "property": "relaxed structure and formation energy", "method": {"name": "r²SCAN", "program": "dft", "known_error": "On alloys and other crystals with few anions or none in our tests, it missed measured formation enthalpies by 0.05 eV per atom and volumes by 1.5% on average. Its competing phases and elements may have used any of our builds. Put on one zero, their energies agreed within 0.13 meV per atom in nine of ten, but about one magnetic run in fifty ended in another state."}, "notes": ["A learned potential took the relaxation's first steps, and DFT finished it. No distortion of lower symmetry was looked for, except any that an order of spins or orbitals brings, so the crystal may be unstable against one.", "The hull is built from a list of measured and predicted phases of these elements, in the same method. Most of those were relaxed by a learned potential and then loosely by DFT, which in a few left the potential's cell as it was.", "In our tests the cohesive energies of 22 transition metals missed by 0.4 eV per atom on average, and a compound carries its elements' errors in proportion.", "The states at the Fermi level are averaged over about 0.1 eV.", "A label such as Ca1 counts that element's sites, in the structure's order.", "The formation energy is relative to fcc Ca, hcp Y (ferromagnetic in r²SCAN, unlike the real metal; the moments lower that metal by about 40 meV per Y atom) and fcc Al.", "Our list of phases has no other structure of this formula, so none was compared."], "structure": {"cell": {"a": 3.652, "c": 9.67}, "sites": [["Ca", "1a", 0, 0, 0], ["Ca", "1b", 0.5, 0.5, 0.3236], ["Y", "1a", 0, 0, 0.6208], ["Al", "1b", 0.5, 0.5, 0.7986]], "relaxed_in": "r²SCAN", "before_relaxation": {"source": "a calculated one from the Alexandria database", "space_group": "P4mm", "cell": {"a": 3.65, "c": 9.57}, "sites": [["Ca", "1a", 0, 0, 0], ["Ca", "1b", 0.5, 0.5, 0.3218], ["Y", "1a", 0, 0, 0.6162], ["Al", "1b", 0.5, 0.5, 0.7959]]}}, "values": {"formation_energy_eV_per_atom": -0.144, "energy_above_hull_meV_per_atom": 95, "cohesive_energy_eV_per_atom": 3.11, "band_gap_eV": 0.0, "states_at_fermi_level_per_eV_per_atom": 0.65, "unenhanced_sommerfeld_coefficient_mJ_per_K2_per_mol_of_atoms": 1.53, "density_g_per_cm3": 2.52, "volume_Å3_per_atom": 32.25, "magnetic_order": "none", "dimensions_of_bonding": 3, "is_polar": true, "nearest_neighbours_Å": {"Y–Al": 3.1, "Ca–Al": 3.23, "Ca–Ca": 3.65}, "neighbours": {"Ca1": "4 Al at 3.23 Å, 8 Ca (4 at 3.65 and 4 at 4.06 Å) and 1 Y at 3.67 Å", "Ca2": "8 Ca (4 at 3.65 and 4 at 4.06 Å) and 4 Y at 3.86 Å", "Y": "4 Al at 3.10 Å, 4 Y at 3.65 Å and 5 Ca (1 at 3.67 and 4 at 3.86 Å)", "Al": "4 Y at 3.10 Å and 4 Ca at 3.23 Å"}, "shortest_distances_of_other_pairs_Å": {"Al–Al": 3.65}, "lowest_mixture_of_other_formulas": [{"formula": "YAl", "space_group": "Pbcm", "share_of_atoms": 0.5, "formation_energy_eV_per_atom": -0.479, "structure_is_by_analogy": true}, {"formula": "Ca", "share_of_atoms": 0.5}], "energy_above_that_mixture_meV_per_atom": 95}, "notes_on_the_results": {"notes": ["No lower state came from starting with parallel or opposed spins."]}, "run_times": {"relaxation_and_ground_state": ["The learned potential PET-MAD, first guess at the structure, which DFT may not use (4 atoms): 14 s on 4 vCPUs (AMD EPYC).", "r²SCAN single point, 8 runs: from 4 s (4 atoms, 256 k-points, light settings) to 19 s (4 atoms, 256 k-points, spin-polarised, light settings) on 4 vCPUs, summing to 97 s.", "r²SCAN relaxation (4 atoms, 294 k-points, 6 steps): 8 s on 4 vCPUs (AMD EPYC).", "r²SCAN relaxation (4 atoms, 1,620 k-points, 4 steps): 14 s on 16 vCPUs (Intel Xeon).", "r²SCAN single point with band energies (4 atoms, 324 k-points, bands at 164 k-points): 7 s on 4 vCPUs (AMD EPYC).", "Together these used 12 vCPU-minutes."]}}